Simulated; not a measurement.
{"film": "amorphous Ga–Zn oxide (Ga:Zn = 1:5)", "defect": "one added H", "method": "Plane-wave PAW DFT in VASP 6.6.1, with the potentials In_d, Ga_d_GW, Zn, O and H, at 450 eV, in a periodic amorphous cell of about 72 metal atoms, made self-consistent at the one k-point (¼, ¼, ¼). Each run begins with a rough one in PBEsol, which in a charged cell gives a BRMIX warning, as it starts from neutral atoms. Every run is a single point at a structure that r²SCAN relaxed in our DFT code, in a cell that a learned potential had quenched. A defect's structure is a minimum from a search about one site. It needn't be the lowest there, nor its charge the stable one. The cell has one defect for about 100 O, and a uniform background cancels any charge. Its O are matched to the perfect film's by the least movement, which also names any vacant site, and a distance from the defect is from the nearest of that site and its H. r²SCAN and LAK are meta-GGAs, and HSE06 is a screened hybrid. A quadrupole coupling, as NMR sees it, is C_Q = eQV_zz/h, where V_zz is the largest principal value in size of the electric field gradient at the nucleus, with the atoms at rest and no spin. η is that tensor's asymmetry, from 0 to 1, and near 1 the sign of C_Q means little. Q is 2.85783 for ²H, −25.58 for ¹⁷O, 772 for ¹¹⁵In, 107 for ⁷¹Ga and 122 for ⁶⁷Zn, in mb (Pyykkö, Mol. Phys. 116, 1328, 2018), the last good to 8%. The cores are frozen, so their polarisation is left out. The atoms described are any H, any hydroxyl's O, the nearest metal to any H on metal and, where electrons are trapped, the nearby metal or pair of metals whose spheres gain most s electrons in r²SCAN. Beside an H, those must also match the metals that hold the electrons in our DFT code. If that leaves no O or no metal, the most changed one is added, which is that within 4 Å whose 1s level the defect moves most, up or down. In, Ga and Zn count as bonded to O within 2.65, 2.35 and 2.5 Å, and to H within 2.45, 2.2 and 2.25, and H to O within 1.3.", "film's_making": "The film is modelled by 7 cubic, periodic and stoichiometric cells of 150 atoms, with no surface and no hydrogen of their own. A learned potential cooled each from a melt, at 30 K/ps from 1,900 to 700 K, at no pressure. Most compositions were cooled more slowly, but those like this one then tend to crystallise. 1 more of this film's cells was dropped for beginning to crystallise. r²SCAN relaxed the cells to zero pressure, though a cube keeps a shear stress of about 1 GPa, and aged them: it put a vacancy (neutral, and +2) or a proton at each O, or a hydride beside each metal atom, relaxed, undid that and relaxed again, and kept any form that was over 0.04 eV lower with no O–O or metal–metal bond. A wider search can still find lower ones. A sputtered or ALD film isn't made so, and its structure may differ.", "known_errors": "Against PySCF's r²SCAN with all electrons in 11 small molecules, the gradients at In, Ga and Zn were on average 10 to 12% too small with the usual potentials, and 2 to 4% with semicore ones, which free the next s and p shells. With either they were about 4% too small at O, and 3% too large at H. In four cells of amorphous InGaZnO₄, semicore potentials raised In's by 10%, Ga's by 9% and Zn's by 4%. No value here is corrected for that. In five defects' cells with the usual potentials, a cutoff of 600 eV or four k-points moved an element's in r²SCAN by under 1% on average. No larger cell was tried, and no second code has repeated a film.", "lab_check": "Against seven measured couplings of Zn, Ga and O in crystalline oxides and hydroxides, r²SCAN's median miss was 20%, which misses our bar of 15%, LAK's 20% and HSE06's 18%. r²SCAN's were 20 to 26% too small at three Ga, 43% at the one Zn, and up to 17% too large at three O. With semicore potentials, which we tried afterwards, its median miss was 18%. We found none at In or H, or in a film.", "series": "Quadrupole couplings: added H atoms in amorphous Ga–Zn oxide (Ga:Zn = 1:5)", "cell": {"name": "cell 1, site 76", "atoms_with_no_defect": "Ga12 Zn60 O78", "side_Å": 12.43, "film's_density_g/cm³": 5.27}, "charge": "−1", "hydrogen_is": "a hydroxyl", "atoms_within_4_Å_of_the_defect_or_described_below,_by_their_numbers_in_this_cell,_xyz_in_Å": "H 150: 0.00 0.00 0.00; O 117: -0.75 0.12 0.64; O 83: 1.36 -0.59 -1.01; Zn 30: 0.38 0.64 2.28; Zn 45: -1.01 -1.59 1.51; Zn 32: 0.72 -2.33 -0.79; Zn 46: 0.55 0.38 -2.54; O 104: 1.82 1.52 1.39; O 132: 0.36 -3.00 0.94; O 76: 0.25 -1.22 3.00; O 108: -1.10 1.35 -2.76; Zn 14: 3.22 -0.60 -0.39; Zn 37: 1.24 3.14 0.47; O 111: -2.21 -1.84 -2.15; Zn 57: -2.22 2.47 1.47; Zn 40: -2.26 2.44 -1.55; Zn 27: -3.63 0.51 0.50; Zn 18: -2.52 -0.09 -2.78; O 139: -0.50 3.36 1.61; Zn 21: 1.67 -2.60 2.33; O 125: 1.64 3.27 -1.42; O 149: -3.61 0.90 -1.40; O 105: 0.56 -1.31 -3.73; Zn 16: -3.28 0.74 3.01", "about_this_form": ["A wider search in r²SCAN has since found a lower form at this site and charge.", "In r²SCAN this form's highest filled level lies over the conduction edge or within 0.3 eV of it, so in a larger cell the band may take its electrons.", "Its H is bonded as at charge +1, and metals nearby trap the two further electrons. Except in Ga-rich films with no In, such forms nearly always lie over their site's form at +1 in HSE06, even with the Fermi level at the conduction edge.", "The film doesn't go back once this defect is undone, so its changes include a lasting rearrangement."], "nuclei": [{"nucleus": "²H of atom 150", "is": "a hydroxyl's H", "neighbours_(and_how_many_O_each_metal_has)": "nearest O at 0.988 and 1.80 Å; its O has Zn at 1.93 Å (4 O), Zn at 2.06 Å (4 O)", "C_Q_MHz": {"r²SCAN": 0.228, "LAK": 0.227, "HSE06": 0.229}, "η": {"r²SCAN": 0.03, "LAK": 0.03, "HSE06": 0.03}}, {"nucleus": "¹⁷O of atom 117", "is": "a hydroxyl's O", "neighbours_(and_how_many_O_each_metal_has)": "Zn at 1.93 Å (4 O), Zn at 2.06 Å (4 O); H at 0.988 Å", "from_the_defect_Å": 0.99, "in_the_perfect_film": "Zn at 1.92 Å (3 O), Zn at 2.02 Å (4 O), Zn at 2.06 Å (4 O), Zn at 2.15 Å (4 O)", "moved_from_there_Å": 1.75, "in_the_perfect_film_in_r²SCAN": {"C_Q_MHz": 2.85, "η": 0.58}, "C_Q_MHz": {"r²SCAN": -4.62, "LAK": -4.82, "HSE06": -4.73}, "η": {"r²SCAN": 0.56, "LAK": 0.52, "HSE06": 0.55}}, {"nucleus": "⁶⁷Zn of atom 16", "is": "a metal with a share of the trapped electrons", "neighbours": "O at 1.88 and 2.07 Å; nearest metal Zn at 2.54 Å", "from_the_defect_Å": 4.51, "in_the_perfect_film": "O at 1.83, 1.92 and 2.06 Å; nearest metal Zn at 2.81 Å", "moved_from_there_Å": 0.27, "s_electrons_gained_in_r²SCAN": 0.07, "in_the_perfect_film_in_r²SCAN": {"C_Q_MHz": 45.0, "η": 0.91}, "C_Q_MHz": {"r²SCAN": 39.0, "LAK": 39.6, "HSE06": 40.4}, "η": {"r²SCAN": 0.86, "LAK": 0.88, "HSE06": 0.93}}, {"nucleus": "⁶⁷Zn of atom 27", "is": "a metal with a share of the trapped electrons", "neighbours": "O at 1.94, 2.00 and 2.16 Å; nearest metal Zn at 2.54 Å", "from_the_defect_Å": 3.7, "in_the_perfect_film": "O at 1.88, 1.95, 2.06 and 2.09 Å; nearest metal Zn at 2.82 Å", "moved_from_there_Å": 0.34, "s_electrons_gained_in_r²SCAN": 0.05, "in_the_perfect_film_in_r²SCAN": {"C_Q_MHz": -24.6, "η": 0.29}, "C_Q_MHz": {"r²SCAN": 18.5, "LAK": 19.2, "HSE06": 19.5}, "η": {"r²SCAN": 0.87, "LAK": 0.86, "HSE06": 0.87}}], "other_atoms_within_4_Å": {"columns": "the atom (and its neighbours), its distance from the defect in Å, C_Q in MHz in the perfect film in r²SCAN, the same here in r²SCAN, LAK and HSE06, and η here in r²SCAN", "rows": ["O 83 (Zn3) 1.80 4.70 4.39 4.23 4.46 0.18", "Zn 30 (4 O, was 3 O) 2.40 55.2 26.1 26.5 26.3 0.34", "Zn 45 (4 O) 2.41 26.4 -21.5 -21.8 -22.6 0.85", "Zn 32 (3 O) 2.57 54.9 55.2 56.1 55.8 0.28", "Zn 46 (4 O) 2.63 -21.4 -19.8 -20.1 -20.7 0.46", "O 104 (GaZn2) 2.75 4.69 3.97 3.73 4.14 0.24", "O 132 (Zn4) 3.17 -2.51 2.90 2.76 2.92 0.67", "O 76 (Zn4) 3.25 -3.22 -2.56 -2.50 -2.56 0.91", "O 108 (Zn4) 3.26 1.67 1.79 1.75 1.80 0.47", "Zn 14 (4 O) 3.30 23.0 24.1 24.9 24.8 0.26", "Zn 37 (4 O) 3.41 29.3 29.7 30.3 30.3 0.43", "O 111 (Zn3) 3.59 -2.37 3.07 2.85 3.19 0.76", "Zn 57 (3 O, was 4 O) 3.64 21.1 20.1 20.3 20.3 0.48", "Zn 40 (4 O) 3.67 -24.7 -23.8 -23.9 -25.4 0.19", "Zn 18 (4 O) 3.75 17.7 17.8 18.1 18.2 0.83", "O 139 (Zn4) 3.76 0.49 -0.55 0.54 -0.56 0.84", "Zn 21 (5 O) 3.87 -26.1 28.3 28.9 28.7 0.87", "O 125 (Zn3) 3.93 4.32 4.23 4.00 4.36 0.58", "O 149 (Zn4) 3.97 2.31 2.26 2.12 2.27 0.90", "O 105 (Zn4) 3.99 2.99 2.87 2.64 3.01 0.49"]}, "run_times": ["r²SCAN ground state, with core levels and field gradients, in VASP, 2 runs (150 to 151 atoms): 291 to 453 s each on 16 vCPUs (AMD EPYC, Intel Xeon).", "LAK ground state, with core levels and field gradients, in VASP (151 atoms): 502 s on 16 vCPUs (AMD EPYC).", "HSE06 ground state, with core levels and field gradients, in VASP (151 atoms): 2,927 s on 16 vCPUs (AMD EPYC)."]}